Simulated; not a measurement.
{"formula": "SrY2O4", "space_group": "Cmcm", "property": "quasiparticle band gap", "method": {"name": "G₀W₀ from r²SCAN, without phonons or spin–orbit coupling, but for the values that name the coupling", "program": "dft", "known_error": "In our tests on 25 oxides such as SnO₂, CaO and LaAlO₃, G₀W₀ from r²SCAN missed 12 measured band gaps by 0.4 eV on average, either way, and lay 0.3 above 13 edges of absorption."}, "notes": ["For the gap with spin–orbit coupling, each band edge is moved as the coupling moves it in r²SCAN.", "Excitons absorb light below this gap: by some tens of meV in a covalent semiconductor, by up to several tenths of an eV in an oxide, and by 1 to 4 eV where molecular ions or separate groups, such as NO₂⁻ or VO₄³⁻, hold them.", "The DFT code gives the quasiparticle levels, and our own scripts extrapolate them in plane waves and k-points and interpolate them onto a denser mesh of k-points.", "Coordinates of k are in the reciprocal axes of the conventional cell."], "caution": "Some of these results are doubtful; see the notes after them.", "structure": {"cell": {"a": 3.363, "b": 11.15, "c": 11.096}, "sites": [["Sr", "4c", 0, 0.1128, 0.25], ["Y", "8f", 0, 0.3669, 0.0727], ["O", "4a", 0, 0, 0], ["O", "4c", 0, 0.4545, 0.25], ["O", "8f", 0, 0.2645, 0.6087]], "relaxed_in": "r²SCAN", "starting_structure": "a calculated one from the Alexandria database"}, "values": {"band_gap_eV": 5.44, "gap_type": "indirect, but nearly direct", "valence_top_at": "Γ", "conduction_bottom_at": "zone-boundary point k = (0, 1, 0)", "least_direct_gap_eV": 5.52, "least_direct_gap_at": "zone-boundary point k = (0, 1, 0)", "numerical_error_eV": 0.09, "quasiparticle_weight_at_valence_top": 0.77, "quasiparticle_weight_at_conduction_bottom": 0.84, "gap_between_the_same_states_in_r²SCAN_eV": 3.68, "gap_between_the_same_states_with_bare_exchange_eV": 13.4, "band_gap_with_spin_orbit_eV": 5.44, "least_direct_gap_with_spin_orbit_eV": 5.52}, "measured": ["Measured on SrY2O4 (Pnma): band gap 6.1 eV (vacuum-ultraviolet reflectance)."], "ground_state": {"method": "r²SCAN", "program": "dft", "energy_above_hull_meV_per_atom": 32, "band_gap_eV": 3.68, "magnetic_order": "none"}, "notes_on_the_results": {"notes": ["Those differ slightly, which adds to the error of any difference between the runs, and can by itself fail a check.", "On 24 k-points, with the screening and the empty bands cut off at 100 eV, G₀W₀'s gap is an unconverged 4.93 eV. Extrapolating the mesh, from 12 and 24 points, changes that by 0.00 eV. Extrapolating the basis, by runs with harder PAW files and cutoffs of up to 260 eV on a coarser mesh, and by a remainder that is fitted to higher cutoffs in small cells, changes it by +0.51 eV. The numerical error is about ±0.09 eV, mostly from the basis.", "Spin–orbit coupling changes r²SCAN's gap by under 0.02 eV.", "The remaining notes are on the crystal's structure and ground state.", "The crystal lies 32 meV per atom above another structure of this formula, a measured one (COD 2002282) in space group Pnma."]}, "run_times": {"this_property": ["G₀W₀@r²SCAN quasiparticle energies with their ground state, 3 runs (14 atoms, 528 bands, 100 eV screening cutoff): from 10 s (3 k-points) to 67 s (24 k-points) on 4 vCPUs (AMD EPYC), summing to 1.7 min.", "G₀W₀@r²SCAN quasiparticle energies with their ground state, 2 runs (14 atoms, 3 k-points): 82 s (564 bands, 105 eV screening cutoff) and 3.3 min (1,057 bands, 165 eV screening cutoff) on 4 vCPUs (AMD EPYC).", "G₀W₀@r²SCAN quasiparticle energies with their ground state (14 atoms, 3 k-points, 2,037 bands, 260 eV screening cutoff): 4.8 min on 16 vCPUs (AMD EPYC).", "r²SCAN single point with band energies (14 atoms, 48 k-points, bands at 9 k-points): 9 s on 4 vCPUs (AMD EPYC).", "r²SCAN+SOC single point with band energies (14 atoms, 48 k-points, with a search for the band edges over many further k-points): 14 s on 16 vCPUs (AMD EPYC).", "Together these used 1.8 vCPU-hours."]}}